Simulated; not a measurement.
{"formula": "LiOH", "space_group": "P4/nmm", "property": "the cohesive energy, and the share of it that comes from correlation", "method": {"name": "AFQMC on cohesion, starting from the crystal as relaxed in r²SCAN+rVV10", "program": "Our DFT code; VASP 6.6.1", "as_run": ["Our DFT code calculated the energy by auxiliary-field quantum Monte Carlo (AFQMC) for the structure that r²SCAN+rVV10 relaxed, in a supercell of 12 atoms at one k-point, with a basis made from PBEsol's orbitals. VASP carried it to the infinite crystal by the random-phase approximation (RPA) on Hartree–Fock orbitals."], "by_quantity": ["cohesive energy: AFQMC"], "in_general": "Auxiliary-field quantum Monte Carlo (AFQMC), without a constraint, in a supercell of up to 168 electrons, carried to the infinite crystal by Hartree–Fock and the random-phase approximation (RPA). It leaves out vibrations and spin–orbit coupling. Our DFT code does the random walk, with harder atomic datasets than a ground state's, at their own cutoff. VASP gives Hartree–Fock and the RPA. Our own scripts choose the supercells, extrapolate in the basis and the k-mesh, and add the parts.", "caveats": ["The error is judged from tests against measurements, the walk's noise and the supercell's shape."]}, "notes": ["Our DFT code calculated the energy by auxiliary-field quantum Monte Carlo (AFQMC) for the structure that r²SCAN+rVV10 relaxed, in a supercell of 12 atoms at one k-point, with a basis made from PBEsol's orbitals. VASP carried it to the infinite crystal by the random-phase approximation (RPA) on Hartree–Fock orbitals.", "The error is judged from tests against measurements, the walk's noise and the supercell's shape. Much of it cancels between two forms of one formula, whose corrections have differed by about 0.02 eV per atom in our runs. The walk had 104 orbitals, and was carried to a complete basis by walking with more for each electron in a cell of 6 atoms."], "caution": "Some of these results are doubtful; see the notes after them.", "values": {"cohesive_energy_by_AFQMC_in_eV_per_atom": 3.93, "correction_by_AFQMC_to_the_cohesive_energy_in_eV_per_atom": 0, "share_of_the_cohesive_energy_that_comes_from_correlation_in_%": 32}, "structure": {"origin_choice": 2, "cell": {"a": 3.497, "c": 4.17}, "sites": [["Li", "2a", 0.75, 0.25, 0], ["O", "2c", 0.25, 0.25, 0.2028], ["H", "2c", 0.25, 0.25, 0.4332]], "relaxed_in": "r²SCAN+rVV10", "starting_structure": "a measured one from the Crystallography Open Database"}, "notes_on_the_results": {"notes": ["Cohesive energy by AFQMC: 3.93 ± 0.06 eV per atom, from free atoms that are calculated in the same way, without zero-point motion.", "r²SCAN+rVV10 itself gives 3.93 eV per atom, so the correction by AFQMC is 0.00 ± 0.06.", "That correction is no more than its error, so it doesn't settle whether the two methods disagree.", "On the same structure, Hartree–Fock gives 2.69 eV per atom, and with the RPA's correlation on its orbitals it gives 3.65. The walk adds 0.28 to that, since at a complete basis the RPA overstates the free atoms' correlation more than the crystal's. So correlation gives 32 ± 1% of the cohesive energy."], "on_the_method": {"uncertainty_of_the_calculation": {"cohesive energy": "0.06 eV per atom"}}}, "run_times": {"this_calculation": ["Our DFT code, PBEsol ground state (6 atoms, 48 k-points): 1 s on 4 vCPUs (AMD EPYC).", "Our DFT code, free-projection AFQMC energy with its PBEsol orbitals, 4 runs (1 k-point): from 30 s (6 atoms, 16 correlated electrons, 52 orbitals, statistical error of 0.6 meV per atom) to 3.9 min (6 atoms, 16 correlated electrons, 184 orbitals, statistical error of 0.8 meV per atom) on 16 vCPUs, summing to 6.9 min."]}}